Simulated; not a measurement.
{"formula": "La2PdPt4Sb3", "space_group": "P-4m2", "property": "orbital make-up of the electronic states", "method": {"name": "r²SCAN, with Löwdin's projections of the states", "program": "our DFT code", "known_error": "In our tests on 61 crystals, our DFT code and VASP agreed within 0.05 eV on a centre and 1 point on a share nine times in ten, but another choice of orbitals often changes a share by 10 to 60% of itself, and typically moves a centre by 0.1 eV, or by 0.3 for an early metal's d and 0.7 for a metal's p."}, "notes": ["Our DFT code projects the states on free atoms' orbitals, made orthogonal by Löwdin's method, and our own script averages over energy, so counts and shares are approximate.", "A shell's centre is the mean energy of the middle 80% of its filled states, over all its element's atoms, and its marks are the means around their 10% and 90% points. Its count includes its share of the bonds, so a formally empty shell has one too.", "Energies are from the Fermi level, and states are counted down to −12 eV, or −17 for La 5d, Sb 5s and Sb 5p. A shell may have gaps between its marks, so its centre is a mean and needn't be a level. Weight in a distant band can pull a mark far out, and the centre too.", "Densities of states are of both spins, and are converged to about 5%, except beside narrow peaks and in dips. Those at the Fermi level are averaged over about 0.1 eV, so beside a steep edge they take in its tail.", "The rest of the states lies in shells that aren't named, such as most elements' outer s, or in no orbital, as between the atoms. Most metals' empty p shells aren't projected on, so their neighbours' counts and shares take in part of that weight.", "The d shell of La is wide enough to take in part of the neighbours' states, so its weight in the filled states and at the Fermi level can be too high.", "The f shell of La is empty in the free atom, so its count is mixed in from other states, and its weight in the filled states and at the Fermi level depends much on the projection.", "These states are calculated without spin–orbit coupling, which would split Pt 5d and Sb 5p."], "values": {"filled_shells": {"La 5d": {"electrons_per_atom": 2.1, "centre_eV": -2.65, "lower_mark_eV": -7.5, "upper_mark_eV": -0.4}, "La 4f": {"electrons_per_atom": 0.2, "centre_eV": -1.91, "lower_mark_eV": -5.0, "upper_mark_eV": -0.2}, "Pd 4d": {"electrons_per_atom": 9.4, "centre_eV": -2.43, "lower_mark_eV": -4.5, "upper_mark_eV": -0.8}, "Pt 5d": {"electrons_per_atom": 9.1, "centre_eV": -3.57, "lower_mark_eV": -5.4, "upper_mark_eV": -1.4}, "Sb 5s": {"electrons_per_atom": 1.5, "centre_eV": -10.4, "lower_mark_eV": -11.3, "upper_mark_eV": -4.4}, "Sb 5p": {"electrons_per_atom": 3.4, "centre_eV": -4.16, "lower_mark_eV": -6.3, "upper_mark_eV": -0.8}}, "states_at_the_fermi_level_per_eV_per_atom": 0.45, "mean_states_per_eV_per_atom_in_ranges_from_the_fermi_level": {"−1.5 to 0 eV": 0.72, "−0.3 to 0 eV": 0.49, "0 to 0.3 eV": 0.43, "0 to 1.5 eV": 0.41}, "shares_at_the_fermi_level_percent": {"Pt 5d": 29, "La 5d": 24, "Sb 5p": 24, "Pd 4d": 6, "La 4f": 4, "Sb 5s": 2, "the rest": 10}, "states_at_the_fermi_level_per_eV_per_atom_of_its_element": {"La 5d": 0.55, "La 4f": 0.098, "Pd 4d": 0.29, "Pt 5d": 0.33, "Sb 5s": 0.031, "Sb 5p": 0.36}}, "structure": {"cell": {"a": 4.553, "c": 10.634}, "sites": [["La", "2g", 0, 0.5, 0.2459], ["Pd", "1a", 0, 0, 0], ["Pt", "1c", 0.5, 0.5, 0.5], ["Pt", "1d", 0, 0, 0.5], ["Pt", "2g", 0, 0.5, 0.8698], ["Sb", "1b", 0.5, 0.5, 0], ["Sb", "2g", 0, 0.5, 0.6295]], "relaxed_in": "r²SCAN", "starting_structure": "a calculated one from the Alexandria database"}, "ground_state": {"method": "r²SCAN", "program": "our DFT code", "energy_above_hull_meV_per_atom": 40, "magnetic_order": "none"}, "notes_on_the_results": {"notes": ["Within 1.5 eV of the Fermi level the density of states, per eV and atom and averaged over about 0.1 eV, is highest (1.01) at −0.75 eV. Within 1.5 eV of the Fermi level it is lowest (0.32) at +0.55 eV."]}, "run_times": {"this_property": ["Our DFT code, r²SCAN single point with density of states (10 atoms, 256 k-points, 1,575-point k-mesh for the density of states): 38 s on 16 vCPUs (AMD EPYC)."]}}